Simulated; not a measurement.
{"property": "binding of a point defect to a dislocation", "host": "BP", "host_structure": "zinc-blende", "dislocation": "30° Shockley partial", "burgers_vector": "1/6⟨112⟩, 1.85 Å long", "line": "⟨110⟩", "glide_plane": "{111}", "core": "B core", "form": "glide set, with its core atoms paired along the line", "defect": "Au in place of B", "series": ["Substitutes for B, and its vacancy, at the 30° Shockley partial (B core) in BP, by defect", "Au in place of B at the dislocations of BP, by dislocation"], "definition": "The defect's energy in the perfect crystal less that at its best place found at the core, each over the same cell without it, so that a positive value means attraction. The defect is defined by the atoms added and removed, and may take any shape. The main value has the Fermi level at the middle of each method's own gap, and on each side the charge that HSE06 makes stable there, among those found. The cores' own bands keep their filling.", "cell": "A periodic cell of 576 atoms, 12.8 Å long along the line, has two straight dislocations of opposite sign, joined by a ribbon of intrinsic stacking fault. Each lies 15 Å from the nearest other, and the cell was strained to cancel its mean stress, except along the line. The two cores are chemically unlike, and can carry opposite charges, which shifts each one's electrostatic potential. One dislocation takes the defect.", "method": "Plane-wave PAW DFT in our DFT code, at 0 K, with no vibrations or spin–orbit coupling. Every run has a cutoff of 330 eV (the middle of its fade, and below the program's default for many elements) and Gaussian smearing of 0.01 eV. r²SCAN relaxed the structures, at its own lattice. The values in HSE06 and a dielectric-dependent r²SCAN hybrid (11.4% exact exchange, which is 1/ε∞ in r²SCAN) are single points on those. Each supercell's energy follows our DFT code's search for lower electronic states, magnetic ones included. The reference is a perfect supercell of 576 atoms with the same length along the line. Forces are under 0.02 eV/Å, at the k-point (¼, ¼, ¼). Charged cells have Kumagai and Oba's correction, with r²SCAN's static permittivity (a mean of 8.8), and the two cells are aligned by the potential at the atoms farthest from the cores. A charge counts only where our own test finds its carriers bound to the defect, and not spread through the cell or along a core. A carrier that only a hybrid's own relaxation would trap is missed.", "search": "At the core the learned potential PET-MAD made 62 relaxations, from unlike sites and from random leaps. At each charge of the main search another learned potential relaxed 42 starts. DFT relaxed 26 structures: the lowest of those and some sites picked for their strain or bonding, and at other charges its own lowest and some with a bond opened. The perfect crystal was searched likewise, with 9 in DFT.", "known_errors": "This kind of calculation missed its small check against measurements. In Si, r²SCAN binds neutral O 44% and neutral B 90% more strongly than measured, and neutral Au 53% more weakly, though measurements average over sites. A weaker check of sites, mostly against images of nitride alloys, passed with 9 of 10: in eight cases in GaN, AlN and diamond (four from one experiment) r²SCAN puts the solute on the observed side of the core, as its size alone would, and in GaN it picks the dislocation that gathers more Al, but not the one that gathers more Mg. Binding energies in other hosts, and the charge levels, are unchecked. In 15 repeats, a cell with 1.8 times the atoms changed r²SCAN's binding by 0.025 eV (3%) on average, and by up to 0.08 eV (20%) for a charged dopant in GaAs. In 5, a longer line changed it by 0.016 eV (1%) on average. In 29 random cases, two searches from different seeds, one twice as wide and neither with exchanges of atoms, gave main values within 0.05 eV in 25. For a vacancy and an interstitial in SiC they differed by 0.6 and 0.7 eV (19 and 66%). In 6 cases the energy at some charge differed by over 0.1 eV, so the other charges and the levels are less sure. On 67 bindings in 14 semiconductors, r²SCAN in VASP differed by 0.024 eV (2%) on average, and at most by 0.18 eV (43%), for Cu in InP. That leaves out five in which VASP ended in another spin state, and those in which it gave no value. In 58 tests of r²SCAN, PBEsol and RPBE on small cells, these settings gave forces within 0.5% of those at 600 eV with the default cores.", "charge": {"at_the_core": 0, "in_the_perfect_crystal": 0}, "binding_energy_eV": {"r²SCAN": 2.19, "HSE06": 2.26, "dielectric-dependent r²SCAN hybrid": 2.26}, "agreement": "All find attraction. They span 0.07 eV, or 3% of their mean size.", "by_charge": {"+2": {"r²SCAN at the core": "1 B + 4 P at 2.24–2.56 Å, 0.0 μB, but not stable while the clean core is neutral, so the core itself may hold these carriers", "r²SCAN in the perfect crystal": "4 P at 2.25–2.30 Å, 0.0 μB, and metastable, as freeing carriers to a band gains 0.14 eV"}, "+1": {"r²SCAN at the core": "1 B + 4 P at 2.21–2.56 Å, 1.0 μB", "r²SCAN in the perfect crystal": "4 P at 2.25–2.30 Å, 1.0 μB", "binding_eV": {"r²SCAN": 2.56, "HSE06": 2.74}}, "0": {"r²SCAN at the core": "1 B + 4 P at 2.18–2.55 Å, 0.0 μB", "r²SCAN in the perfect crystal": "4 P at 2.26 Å, 0.0 μB", "binding_eV": {"r²SCAN": 2.19, "HSE06": 2.26}}, "−1": {"r²SCAN at the core": "4 P at 2.27–2.29 Å, 1.0 μB, but not stable while the clean core is neutral, so the core itself may hold these carriers", "r²SCAN in the perfect crystal": "4 P at 2.25–2.28 Å, 1.0 μB"}, "−2": {"r²SCAN at the core": "changes the other dislocation's bonds, probably by passing carriers to it", "r²SCAN in the perfect crystal": "4 P at 2.25 Å, 0.0 μB"}}, "charge_levels": {"about": "Transitions between the charges that count, in eV above the perfect crystal's valence edge, so with no shallow, hydrogen-like ones. HSE06 has only the charges that r²SCAN makes stable, or nearly so, in or near its gap, at the core or in the crystal. The core's are given only within the window in which the clean core stays neutral, as judged by the clean array's bands and by opening a bond to trap two carriers.", "r²SCAN": {"crystal's_gap": 1.42, "in_the_perfect_crystal": {"+1/0": 0.19, "0/−1": 0.78, "−1/−2": 1.38}, "window": [0.15, 1.15], "at_the_core": {"+1/0": 0.57}, "binding_eV_with_the_Fermi_level_at_the_window's_ends": [2.56, 1.81]}, "HSE06": {"crystal's_gap": 1.96, "in_the_perfect_crystal": {"+1/0": 0.35, "0/−1": 1.02, "−1/−2": 1.69}, "window": [0.16, 1.69], "at_the_core": {"+1/0": 0.83}, "binding_eV_with_the_Fermi_level_at_the_window's_ends": [2.76, 1.59]}}, "by_place": {"about": "r²SCAN's binding at each unlike place that it relaxed, with the charge 0 there and in the perfect crystal.", "columns": ["x from the core's middle (Å)", "y", "the clean site's volume (% over the crystal's)", "nearest atoms", "binding (eV)"], "rows": [[2.3, 0.4, 3.5, "1 B + 4 P at 2.18–2.55 Å", 2.19], [1.5, -2.1, 6.6, "4 P at 2.27–2.30 Å", 2.11], [1.5, -2.2, 5.3, "4 P at 2.26–2.29 Å", 1.8], [0.4, 0.4, -3.3, "2 B + 4 P at 2.21–2.62 Å", 1.67], [0.0, 0.5, -3.9, "2 B + 4 P at 2.20–2.70 Å", 1.51], [-0.6, 2.8, -6.2, "4 P + 2 B at 2.25–2.76 Å", 0.31], [8.9, -7.5, 0.0, "4 P at 2.26 Å", 0.04, "between the dislocations"]]}, "structures_in_r²SCAN": {"about": "Of the main states. Atoms are given in Å from the guest, with z along the line, and at the core y normal to {111}. The crystal's nearest neighbours are 1.96 Å apart. A Löwdin charge depends on its basis, and suits only a comparison of the two places.", "clean_core": {"period_ang": 6.42, "in_6.42_ang_of_line": {"rings_of_3_4_5_or_7_atoms": {"5": 3}, "atoms_without_their_four_usual_neighbours": {"B bonded to 1 B and 3 P": 2}}, "shortest_and_longest_bonds_ang": {"B–P": [1.9, 2.07], "B–B": [1.89, 1.89]}, "least_and_greatest_bond_angle_deg": [88, 128]}, "at_the_core": {"ang_from_the_core's_middle": 2.3, "side": "the extra half-plane's (compressed)", "clean_site's_Voronoi_volume_percent_over_the_crystal's": 3.5, "clean_site's_neighbours": {"P": 4}, "electron's_potential_energy_at_the_clean_site_over_the_far_atoms'_eV": 0.05, "nearest_atoms": "1 B + 4 P at 2.18–2.55 Å", "ang_off_its_site": 0.42, "host_atoms_that_moved_over_0.3_bonds": 2, "Lowdin_charge_e": 0.85, "moment_added_to_the_cell_muB": 0.0, "atoms": ["Au 0.00 0.00 0.00", "B -2.00 0.23 -0.82", "P -0.79 -0.73 2.02", "P 0.57 2.26 0.32", "P 2.27 -0.68 0.05", "P -1.05 -0.65 -2.24", "B -0.33 2.79 -1.27", "B -0.79 -2.64 1.48", "P -2.14 2.12 -1.07", "P 0.15 -3.19 -0.21", "B 0.50 0.04 -3.20", "B 0.49 0.01 3.32", "B -0.85 -2.61 -1.94", "B 2.10 -2.65 -0.11", "B -0.35 2.75 1.98"]}, "in_the_perfect_crystal": {"nearest_atoms": "4 P at 2.26 Å", "ang_off_its_site": 0.01, "host_atoms_that_moved_over_0.3_bonds": 0, "Lowdin_charge_e": 0.8, "moment_added_to_the_cell_muB": 0.0, "relaxation_volume_from_the_cell's_pressure_ang3": 16.9, "atoms": ["Au 0.00 0.00 0.00", "P -0.04 2.26 -0.09", "P 1.06 -0.86 1.80", "P 1.16 -0.71 -1.80", "P -2.14 -0.72 0.09", "B 0.04 0.01 -3.23", "B 0.00 -0.04 3.23", "B -2.81 0.01 -1.59", "B -0.95 2.65 1.59", "B 2.82 -0.04 1.61", "B 0.98 -2.64 -1.61", "B 1.87 2.65 -0.04", "B -1.88 -2.65 0.04", "B -0.96 2.73 -1.68", "B -2.90 0.00 1.68", "B 2.91 0.00 -1.67", "B 0.97 -2.75 1.67"]}}, "run_times": ["r²SCAN relaxation of the host alone in the dipole's cell, with a search for lower electronic states, in our DFT code (576 atoms): 23 s on one H100.", "a search of a defect's sites and shapes, with the learned potential PET-MAD, 2 runs (576 atoms): 353 to 433 s each on 16 vCPUs (AMD EPYC 9755).", "r²SCAN relaxation of the defect in the dipole's cell, with a search for lower electronic states, in our DFT code, 26 runs (576 atoms): 29 to 152 s each on one H100.", "relaxations with a learned potential, and not DFT, 10 runs (576 atoms): 3 to 21 s each on one shared H100.", "r²SCAN relaxation of the host after the guest has left, in the dipole's cell, with a search for lower electronic states, in our DFT code, 4 runs (576 atoms): 19 to 21 s each on one H100.", "HSE06 single point of the defect in the dipole's cell, with a search for lower electronic states, in our DFT code, 4 runs (576 atoms): 35 to 41 s each on one H100.", "HSE06 single point of the host alone in the dipole's cell, with a search for lower electronic states, in our DFT code (576 atoms): 33 s on one H100.", "r²SCAN relaxation of carriers that the clean core traps, in the dipole's cell, with a search for lower electronic states, in our DFT code, 2 runs (576 atoms): 23 to 29 s each on one H100.", "dielectric-dependent r²SCAN hybrid single point of the defect in the dipole's cell, with a search for lower electronic states, in our DFT code (576 atoms): 44 s on one H100.", "dielectric-dependent r²SCAN hybrid single point of the host alone in the dipole's cell, with a search for lower electronic states, in our DFT code (576 atoms): 44 s on one H100.", "r²SCAN relaxation of the host alone in the perfect supercell, with a search for lower electronic states, in our DFT code (576 atoms): 20 s on one H100.", "r²SCAN relaxation of the defect in the perfect supercell, with a search for lower electronic states, in our DFT code, 9 runs (576 atoms): 24 to 45 s each on one H100.", "HSE06 single point of the defect in the perfect supercell, with a search for lower electronic states, in our DFT code, 5 runs (576 atoms): 35 to 57 s each on one H100.", "HSE06 single point of the host alone in the perfect supercell, with a search for lower electronic states, in our DFT code (576 atoms): 32 s on one H100.", "dielectric-dependent r²SCAN hybrid single point of the defect in the perfect supercell, with a search for lower electronic states, in our DFT code (576 atoms): 59 s on one H100.", "dielectric-dependent r²SCAN hybrid single point of the host alone in the perfect supercell, with a search for lower electronic states, in our DFT code (576 atoms): 41 s on one H100."]}